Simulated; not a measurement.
{"formula": "Sc3Mo4", "space_group": "I4/mmm", "property": "orbital make-up of the electronic states", "method": {"name": "r²SCAN, with Löwdin's projections of the states", "program": "our DFT code", "known_error": "In our tests on 61 crystals, our DFT code and VASP agreed within 0.05 eV on a centre and 1 point on a share nine times in ten, but another choice of orbitals often changes a share by 10 to 60% of itself, and typically moves a centre by 0.1 eV, or by 0.3 for an early metal's d and 0.7 for a metal's p."}, "notes": ["Our DFT code projects the states on free atoms' orbitals, made orthogonal by Löwdin's method, and our own script averages over energy, so counts and shares are approximate.", "A shell's centre is the mean energy of the middle 80% of its filled states, over all its element's atoms, and its marks are the means around their 10% and 90% points. Its count includes its share of the bonds, so a formally empty shell has one too.", "Energies are from the Fermi level, and states are counted down to −17 eV. A shell may have gaps between its marks, so its centre is a mean and needn't be a level. Weight in a distant band can pull a mark far out, and the centre too.", "Densities of states are of both spins, and are converged to about 5%, except beside narrow peaks and in dips. Those at the Fermi level are averaged over about 0.1 eV, so beside a steep edge they take in its tail.", "The rest of the states lies in shells that aren't named, such as most elements' outer s, or in no orbital, as between the atoms. Most metals' empty p shells aren't projected on, so their neighbours' counts and shares take in part of that weight.", "The d shell of Sc is wide enough to take in part of the neighbours' states, so its weight in the filled states and at the Fermi level can be too high."], "structure": {"cell": {"a": 3.208, "c": 25.416}, "sites": [["Sc", "2a", 0, 0, 0], ["Sc", "4e", 0, 0, 0.302], ["Mo", "4e", 0, 0, 0.1278], ["Mo", "4e", 0, 0, 0.4254]], "relaxed_in": "r²SCAN", "starting_structure": "a calculated one from the Alexandria database"}, "values": {"filled_shells": {"Sc 3d": {"electrons_per_atom": 1.8, "centre_eV": -1.35, "lower_mark_eV": -3.1, "upper_mark_eV": -0.2}, "Mo 4d": {"electrons_per_atom": 5.4, "centre_eV": -2.01, "lower_mark_eV": -3.6, "upper_mark_eV": -0.5}}, "states_at_the_fermi_level_per_eV_per_atom": 0.83, "mean_states_per_eV_per_atom_in_ranges_from_the_fermi_level": {"−1.5 to 0 eV": 1.16, "−0.3 to 0 eV": 1.08, "0 to 0.3 eV": 0.76, "0 to 1.5 eV": 0.85}, "shares_at_the_fermi_level_percent": {"Mo 4d": 44, "Sc 3d": 39, "the rest": 17}, "states_at_the_fermi_level_per_eV_per_atom_of_its_element": {"Sc 3d": 0.76, "Mo 4d": 0.64}}, "ground_state": {"method": "r²SCAN", "program": "our DFT code", "energy_above_hull_meV_per_atom": 35, "magnetic_order": "none"}, "notes_on_the_results": {"notes": ["Within 1.5 eV of the Fermi level the density of states, per eV and atom and averaged over about 0.1 eV, is highest (1.59) at +0.85 eV. It stays above half of that from +0.68 to +1.13 eV. Within 1.5 eV of the Fermi level it is lowest (0.44) at +0.50 eV."]}, "run_times": {"this_property": ["Our DFT code, r²SCAN single point with density of states (7 atoms, 11×11×11 k-mesh, 21×21×21 k-mesh for the density of states): 26 s on 16 vCPUs (AMD EPYC)."]}}